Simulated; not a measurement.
{"formula": "HfTi2SnC", "space_group": "P4/mmm", "property": "magnetic ground state among collinear orders", "method": {"name": "r²SCAN", "program": "dft", "known_error": "On metals with no moment on V to Ni or in an f shell in our tests, it told rightly whether a magnet has a net moment or is an antiferromagnet in 4 of 7, gave moments to 7 of 18 that have no magnetic order, and made weak magnets' moments several times too large. Its competing phases and elements may have used any of our builds. Put on one zero, their energies agreed within 0.13 meV per atom in nine of ten, but about one magnetic run in fifty ended in another state."}, "notes": ["The moments are spins alone, and a site's is that within a sphere whose radius is about 0.4 of its atom's shortest bond.", "The values with spin–orbit coupling rest on a further run, with no atom moved and the spins started along c. All the others leave it out."], "caution": "Some of these results are doubtful; see the notes after them.", "values": {"magnetic_order": "antiferromagnetic", "kind_of_order_is_decided_in_this_method": true, "net_moment_μB_per_formula_unit": 0.0, "site_moments_μB": {"Ti": [0.38, -0.38]}, "with_spin_orbit": {"sizes_of_spin_moments_μB": {"Ti": 0.38}}, "without_it_on_the_same_k_points": {"sizes_of_spin_moments_μB": {"Ti": 0.38}}, "list_of_orders": [{"order": "the ground state's order (spins opposed in half of the Ti–Ti pairs at 2.97 Å and none at 4.59 Å)", "energy_meV_per_magnetic_atom": -19.0}, {"order": "spins opposed in half of the Ti–Ti pairs at 2.97 Å and all at 4.59 Å (0.2 μB on Ti)", "energy_meV_per_magnetic_atom": -2.0}, {"order": "no moments", "energy_meV_per_magnetic_atom": 0}]}, "structure": {"cell": {"a": 4.219, "c": 4.568}, "sites": [["Hf", "1a", 0, 0, 0], ["Ti", "2e", 0, 0.5, 0.5], ["Sn", "1c", 0.5, 0.5, 0], ["C", "1b", 0, 0, 0.5]], "relaxed_in": "r²SCAN", "starting_structure": "a calculated one from the Alexandria database"}, "ground_state": {"method": "r²SCAN", "program": "dft", "energy_above_hull_meV_per_atom": 92}, "notes_on_the_results": {"notes": ["By their coarse meshes of k-points, the list's energies can be several meV off.", "Spins are opposed in half of the Ti–Ti pairs at 2.98 Å and in all at 4.22 Å. The spins form alternating (110) layers, 3.0 Å apart. Only some starts reach its moments, and DFT often gives such a metal moments that the real one lacks, so this one's may not be real.", "This is the lowest state found from nine collinear starts. The list's distances and energies, per Ti, are from rougher runs with fewer k-points, on the structure relaxed from parallel spins. With the two compared states relaxed and with the full k-points, this state lies 23 meV per Ti below the state without moments."]}}